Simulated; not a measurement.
{"property": "XPS core-level shifts at a defect", "host": "monoclinic ZrO₂", "formula": "ZrO2", "space_group": "P2_1/c", "defect": "Au on a site of Zr", "symbol": "Au_Zr(-1)", "charge": -1, "series": ["Core-level shifts of Au in monoclinic ZrO₂", "Core-level shifts of the host's atoms around a guest on a site of Zr in monoclinic ZrO₂"], "method": "Every value is calculated by DFT, and not measured, in the plane-wave PAW program VASP 6.6.1. The cell has 144 sites, on a lattice from r²SCAN in our DFT code, with one mean-value k-point, a cutoff of 410 eV and the PAW files Au, O and Zr_sv. The start is the lowest state of this charge in an earlier search of many sites, shapes and spins, in r²SCAN and HSE06. Its relaxation is in the meta-GGA r²SCAN, as a closed shell. That state's bonds, charges and core levels are used to choose at most three atoms, within 5.5 Å of the defect. On that structure, r²SCAN, the screened hybrid HSE06 and the GGA PBEsol give each one's binding energy as the difference of two total energies (ΔSCF), without and with a whole core hole. Its electron leaves the cell, the valence electrons relax, and the atoms and the other core electrons are held. The hole has no spin, and there is no spin–orbit coupling. Such an energy holds a constant of the PAW file, so only its shift is given, from a reference in the same supercell. Our own code aligns each cell with the perfect one by its far atoms' core levels, and takes out the potential of a charged defect's images, as Kumagai and Oba's point charges (Phys. Rev. B 89, 195205) in the crystal's calculated static permittivity. Bader charges are from critic2, with the smooth valence density summed in the whole density's basins, so they can differ from all-electron ones. The warm-ups start from neutral atoms' density, which in a charged cell draws a harmless warning from VASP's mixer (BRMIX).", "definitions": "A positive shift is to a higher binding energy. It's that between two peaks of one sample, with one Fermi level, in the limit of few defects. A defect that moves the Fermi level also moves all the peaks together, which isn't counted. A charged defect's own potential is counted, with no screening by free carriers or by a nearby defect of the other sign. The initial-state part is from the Kohn–Sham core level in the ground state, and the screening part is the rest, which is negative where the electrons screen the hole better than at the reference. The final state is the one that an SCF with a closed shell reached, and there are no satellites, widths or intensities. Few atoms lie beside a dilute defect, so a shift doesn't show that its peak could be seen. A small v is a vacancy.", "lab_check": "This method missed its lab check, whose mark was a mean miss of 25%. On 36 shifts of a host's atom with one or two known bonds changed, r²SCAN's mean miss was 0.63 eV, or 56% of the measured shifts' mean size (59% in HSE06 and 52% in PBEsol). Of the 34 that were measured at 0.3 eV or more, it gave 33 the right sign and 1 almost no shift, but it gave the smaller shift of Si–H in silicon the wrong sign. All are lines of O, C, Si, Ge or As, so no metal's line was checked, and none was measured at a lone defect in a bulk crystal. They are of the same bond at a surface, at an interface or in a film, where its strain, screening and charge differ. Our shift was too large in 13 of the 14 where our defect was charged (mostly O–H), and too small in 15 of the 22 where it was neutral. On 6 shifts between two forms of a guest, mostly in heavily doped or implanted samples, r²SCAN's mean miss was 2.55 eV (89%), with every sign right. Most of that miss is from two shifts in SiO₂ between forms of opposite charge, which it made about 2.5 times too large.", "known_error": "In our tests in r²SCAN, a cell about twice as large moved 35 shifts at 16 charged defects by a mean 0.02 eV (1.5% of their mean size) and at most 0.08, and 12 shifts at 6 neutral ones by a mean 0.04 eV (6%) and at most 0.15, at a deep defect in silicon. A cutoff of 600 eV with harder PAW files for the light elements moved 20 shifts by a mean 0.01 eV (0.7%). Like atoms' core levels in the perfect cells differ by up to 0.04 eV, and mostly by under 0.01, so a shift of under 0.1 eV means little. Searching 47 defects again, with three times the random moves, found a state that was over 0.1 eV lower at 5 of their 154 stable charges (3%), all in oxides.", "notes": ["Au's PAW file holds its 5s and 5p shells frozen. It wasn't tested, but in our tests on gas molecules such files made W's and Pt's 4f shifts 31 and 4% larger than all-electron ΔSCF's in PySCF."], "lines": [{"line": "Au 4f", "atom": "Au1", "which": "the defect's own Au", "neighbours_in_r²SCAN": "4 O at 1.96 to 2.03 Å", "Bader_charge_in_r²SCAN_e": 1.18, "against": "the line of Au_Zr(-3) in the same crystal", "shift_eV": {"r²SCAN": 2.6, "HSE06": 3.01, "PBEsol": 2.41}, "agreement_between_methods": "The three methods agree on the sign. They span 0.60 eV, or 22% of their mean size.", "parts_in_r²SCAN_eV": {"initial_state": 2.93, "screening": -0.33}, "alignment_and_images_included_in_r²SCAN_eV": 0.31, "reference_sites_in_r²SCAN": [{"neighbours": "2 O at 1.99 to 2.01 Å and 1 Zr at 2.84 Å", "Bader_charge_e": 0.4}]}, {"line": "O 1s", "atom": "O2", "which": "the O whose bonds the defect changes most, or one of several such, which is on or near a site of its own, 2.0 Å from the nearest part of the defect", "neighbours_in_r²SCAN": "1 Au at 1.96 Å and 2 Zr at 2.05 to 2.22 Å", "Bader_charge_in_r²SCAN_e": -1.11, "against": "the line of O on the same kind of site in the perfect crystal", "shift_eV": {"r²SCAN": 0.17, "HSE06": 0.2, "PBEsol": 0.2}, "shift_from_the_mean_line_of_all_its_sites_eV": {"r²SCAN": -0.05, "HSE06": -0.05, "PBEsol": -0.02}, "agreement_between_methods": "The three methods agree on the sign. They span 0.03 eV, or 16% of their mean size.", "parts_in_r²SCAN_eV": {"initial_state": 0.48, "screening": -0.31}, "alignment_and_images_included_in_r²SCAN_eV": -0.18, "reference_sites_in_r²SCAN": [{"share": 0.5, "neighbours": "4 Zr at 2.15 to 2.27 Å", "Bader_charge_e": -1.36, "shift_from_the_mean_eV": 0.22}, {"is_this_atom's": true, "share": 0.5, "neighbours": "3 Zr at 2.05 to 2.16 Å", "Bader_charge_e": -1.3, "shift_from_the_mean_eV": -0.22}]}, {"line": "O 1s", "atom": "O9", "which": "of the O at and around the defect, the one with the largest initial-state shift, which is on or near a site of its own, 3.0 Å from the nearest part of the defect", "neighbours_in_r²SCAN": "3 Zr at 2.05 to 2.18 Å", "Bader_charge_in_r²SCAN_e": -1.3, "against": "the line of O on the same kind of site in the perfect crystal", "shift_eV": {"r²SCAN": -0.91, "HSE06": -0.98, "PBEsol": -0.89}, "shift_from_the_mean_line_of_all_its_sites_eV": {"r²SCAN": -0.69, "HSE06": -0.73, "PBEsol": -0.67}, "agreement_between_methods": "The three methods agree on the sign. They span 0.09 eV, or 10% of their mean size.", "parts_in_r²SCAN_eV": {"initial_state": -0.84, "screening": -0.07}, "alignment_and_images_included_in_r²SCAN_eV": -0.18, "reference_sites_in_r²SCAN": [{"is_this_atom's": true, "share": 0.5, "neighbours": "4 Zr at 2.15 to 2.27 Å", "Bader_charge_e": -1.36, "shift_from_the_mean_eV": 0.22}, {"share": 0.5, "neighbours": "3 Zr at 2.05 to 2.16 Å", "Bader_charge_e": -1.3, "shift_from_the_mean_eV": -0.22}]}], "structure_in_r²SCAN": {"shape": "One Au lies 0.77 Å from a 7-fold site of Zr, with 4 O at 1.96 to 2.03 Å.", "largest_force_eV_per_Å": 0.04, "triplet_above_the_closed_shell_at_this_structure_and_k_point_eV": 2.5, "nearest_and_most_shifted_atoms": {"columns": "atom, x, y and z (Å from the defect's middle), Bader charge (e), and initial-state shift (eV; Au 4f, O 1s and Zr 3d) from its own site in the perfect crystal, or for one of the defect's own atoms from its reference", "rows": ["Au1 0.000 0.000 0.000 +1.18 +2.93", "O2 -0.838 -1.770 -0.101 -1.11 +0.48", "O3 -1.492 0.951 -0.892 -1.12 +0.55", "O4 1.006 1.566 0.718 -1.18 +0.48", "O5 1.431 -1.069 0.964 -1.18 +0.73", "O6 -0.438 -0.710 -2.809 -1.23 -0.72", "O7 1.535 1.645 -1.988 -1.29 -0.64", "Zr8 -0.154 -2.290 1.951 +2.65 +0.00", "O9 2.069 -1.289 -1.826 -1.30 -0.84", "O10 -1.337 -0.746 2.637 -1.31 -0.07", "O11 -1.851 1.914 1.664 -1.30 -0.11", "Zr12 2.151 0.427 2.386 +2.65 -0.06", "Zr13 -2.084 0.338 -2.893 +2.65 -0.35", "Zr14 -0.127 3.034 1.944 +2.65 -0.15", "Zr15 2.565 2.569 -0.347 +2.66 -0.28", "Zr16 2.512 -2.629 -0.345 +2.66 -0.23", "Zr17 0.754 -2.189 -3.309 +2.64 -0.49"]}, "references": {"Au_Zr(-3)": "One Au lies between the sites, with 2 O at 1.99 to 2.01 Å and 1 Zr at 2.84 Å. A 7-fold site of Zr is empty, 1.21 Å from the Au."}, "primitive_cell_Å": ["5.1534 0.0000 -0.0098", "0.0000 5.2249 0.0000", "-0.8617 0.0000 5.2606"], "supercell_matrix": [[-1, -2, -1], [1, -2, 1], [-2, 1, 1]], "nearest_image_Å": 12.5}, "run_times": ["r²SCAN relaxation in VASP, with core levels and a triplet's single point, 2 runs (144 atoms): 726 to 2,914 s each on 16 vCPUs (AMD EPYC).", "r²SCAN relaxation of the perfect cell in VASP, with core levels and Bader charges (144 atoms): 405 s on 16 vCPUs (AMD EPYC).", "r²SCAN single point in VASP, and its Bader charges in critic2, 3 runs (144 atoms): 235 to 337 s each on 16 vCPUs (AMD EPYC).", "r²SCAN single points without a core hole and with each, in VASP, from a semilocal warm-up, 3 runs (144 atoms): 441 to 2,506 s each on 16 vCPUs (AMD EPYC).", "HSE06 single point without a core hole, in VASP, from a semilocal warm-up, 3 runs (144 atoms): 1,102 to 1,365 s each on 16 vCPUs (AMD EPYC).", "HSE06 single point with a core hole, in VASP, from a semilocal warm-up, 6 runs (144 atoms): 917 to 1,373 s each on 16 vCPUs (AMD EPYC, Intel Xeon).", "PBEsol single points without a core hole and with each, in VASP, from a semilocal warm-up, 3 runs (144 atoms): 234 to 523 s each on 16 vCPUs (AMD EPYC, Intel Xeon).", "PBEsol single point without a core hole, in VASP, from a semilocal warm-up (144 atoms): 140 s on 16 vCPUs (AMD EPYC)."]}